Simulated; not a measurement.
{"formula": "Cu2HgSnSeS3", "space_group": "Cm", "property": "point defect", "of": {"defect": "F on Se's site"}, "method": {"name": "HSE06 supercell at one k-point, with the atoms held where r²SCAN left them after a search in PBEsol, and corrected for its size", "program": "VASP 6.6.1, with our DFT code for the band gap and the permittivities, and pydefect 0.10.1 for the correction", "known_error": "Twenty donors' levels were 0.13 eV from measured ones on average, but the eight deeper than 0.1 eV were 0.3 off and the worst 1.2; those tests had no host whose gap r²SCAN closes."}, "notes": ["Charges from +1 to −3 were calculated, in a supercell of 48 atoms whose images lie 10.5 Å apart. There, at one mean-value k-point, away from Γ, VASP relaxed 20 defect structures with PBEsol, and then, with r²SCAN, the best at each charge that the defect held. A relaxation stops, often at its first step in the second functional, once it is predicted to gain under 4 meV more in the first or 8 meV in the second, and that gain is counted. One that runs out of steps may have up to 50 meV left. The size correction (after Kumagai and Oba) uses a static permittivity of 14.2 to 17.0 by axis, from our DFT code's perturbation theory with r²SCAN. That functional gives this crystal next to no gap, so the permittivity is a rough one, from a coarse k-mesh that avoids the points of high symmetry.", "A shallow level's depth isn't the hybrid's own, since the model takes its mass and permittivity from the study in r²SCAN.", "The remaining notes are on the crystal's structure and ground state.", "r²SCAN puts Cu's and Ag's filled d levels too high, so such a compound's gap is typically 0.6 to 1.1 eV too narrow, and can close."], "caution": "Some of these results are doubtful; see the notes after them.", "values": {"host_band_gap_eV": 0.62, "stable_charges": [1, 0], "transition_levels": [{"charges": "+1/0", "above_valence_band_eV": 0.62, "below_conduction_band_eV": 0.0, "kind": "shallow donor"}]}, "structure": {"cell": {"a": 7.993, "b": 7.996, "c": 6.811, "beta": 125.59}, "sites": [["Cu", "4b", 0, 0.2354, 0], ["Hg", "2a", 0.4927, 0, 0.4815], ["Sn", "2a", 0.9855, 0, 0.4834], ["Se", "2a", 0.3779, 0, 0.7762], ["S", "2a", 0.8892, 0, 0.7654], ["S", "4b", 0.351, 0.2607, 0.2053]], "relaxed_in": "r²SCAN", "starting_structure": "a calculated one from the Open Quantum Materials Database"}, "ground_state": {"method": "r²SCAN", "program": "our DFT code", "energy_above_hull_meV_per_atom": 26, "magnetic_order": "none"}, "notes_on_the_results": {"notes": ["VASP then ran HSE06 on three of the defect's structures and on the perfect cell, with the atoms held. Those are the states that were stable in r²SCAN or might become so, and the hybrid hasn't tested any other charge. The valence-band top is the perfect cell's highest level, moved by r²SCAN's step from its k-point to the true top, and the gap of 0.6 eV is HSE06's by our DFT code. Spin–orbit coupling is left out, and may narrow that gap by up to a few tenths of an eV.", "As the Fermi level rises through the gap, the defect's charge goes from +1 to 0. (+1/0) is shallow: no deeper state of its electron was found, and a hydrogen-like model with a calculated band mass of 0.1 free-electron masses binds it by under 0.01 eV. No negative state was found to be stable in the gap (though the crossing (+1/−1) lies only 0.23 eV inside the conduction band).", "Counting from the valence-band top, the study from r²SCAN's energies, in the same gap, has (+1/0) shallow, under 0.01 eV from the conduction-band bottom by a hydrogen-like model.", "At a charge of +1, it has 1 Sn at 1.98 Å and 1 Hg at 2.83 Å, where Se had 2 Cu at 2.45 Å, 1 Sn at 2.56 Å and 1 Hg at 2.65 Å (of which 2 Cu are now 3.36 to 3.49 Å away), and lies 0.9 Å off the site.", "In HSE06 some of the charge is in a band at a charge of 0, so that state is left out.", "These further numbers aren't settled. A state at a charge of 0 isn't counted, since some of the charge is in a band. If it is counted, then by HSE06's own states, at +1, 0 and −1, (+1/0) lies 1.01 eV inside the conduction band. The energy of so spread a hole depends on the cell. At its one k-point, the perfect crystal's highest filled level lies 0.14 eV below the valence-band top, and the hole gains up to 0.12 eV by exchange with itself.", "With so narrow a gap in r²SCAN the bands are far from parabolic, so the band mass is rough, and so is a shallow level's depth. Only the nearest neighbours are listed, so longer bonds may be left out.", "In r²SCAN the crystal's bands meet or nearly do, so its step to the valence-band top is rough."]}, "run_times": {"this_property": ["Our DFT code, r²SCAN single point (8 atoms, 60 k-points): 6 s on 4 vCPUs (AMD EPYC).", "Our DFT code, HSE06 single point with band energies, 2 runs (8 atoms, 80 k-points): 1.7 min (bands at 5 k-points) and 2.6 min (bands at 2 k-points) on 16 vCPUs (Intel Xeon).", "Our DFT code, HSE06 single point (8 atoms, 80 k-points): 80 s on 16 vCPUs (Intel Xeon).", "Our DFT code, r²SCAN single point with band energies (8 atoms, 5×5×5 k-mesh, bands at 4 k-points): 12 s on 4 vCPUs (AMD EPYC).", "Our DFT code, r²SCAN DFPT permittivity and Born charges with their ground state (8 atoms, 48 k-points): 3.1 min on 16 vCPUs (Intel Xeon).", "Our DFT code, r²SCAN DFPT Γ-point phonons with their ground state (8 atoms, 48 k-points): 11 min on 16 vCPUs (Intel Xeon).", "pydefect, finite-size charge corrections, 28 runs: 2 to 4 s each on 4 vCPUs, summing to 67 s.", "Its runs, timed or not, include those on the perfect crystal, and the semilocal search for the defect's structures."]}}